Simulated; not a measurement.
{"formula": "Bi2Sn2Se5", "space_group": "P-3m1", "property": "phonon spectrum", "method": {"name": "harmonic phonons by finite displacements in r²SCAN+rVV10", "program": "The DFT code for the forces and phonopy 4.13 for the interpolation, with our own scripts for the force constants and sums", "known_error": "In our tests of r²SCAN on insulators without moments, the highest optical frequency at Γ, without any longitudinal shift, was typically 1.3% from the measured one (91 crystals) and the entropy at 298 K 1.2% (62), with nine in ten within about 6 and 4%, but one soft polar mode was 30% too low."}, "notes": ["The force constants are from frozen waves at 4 distinct wavevectors, on a superlattice that is at least 8 Å across.", "The LO–TO splitting is from Born charges and ε∞ found by perturbation theory with r²SCAN.", "The sums over the modes are given whether or not the crystal survives to each temperature, and leave out anharmonicity and thermal expansion.", "An instability between the calculated wavevectors could be missed, as could a weak one to a uniform strain.", "The Debye temperature is that of a Debye spectrum with the same mean frequency, and can lie far from the usual one, which rests on the sound waves.", "The dispersion's lines are in the reciprocal axes of the conventional cell, and run from Γ up to the wave that doubles the primitive cell. A point with * is interpolated, which is least sure for the lowest branches, and can make a real mode imaginary. At ζ = 0 the longitudinal modes have their shift for that direction. On a superlattice under 10 Å across, a low mode with * can be off by half or more, as one was in our test of HfVGe.", "The vibrations are calculated without spin–orbit coupling, which can shift them with such heavy atoms.", "The remaining notes are on the crystal's structure and ground state.", "Without spin–orbit coupling, the gap in r²SCAN+rVV10 of a compound of Pb, Bi or Po can be far wider than the real one, as it is in PbTe and Bi₂Te₃.", "With spin–orbit coupling a gap in r²SCAN+rVV10 is usually too narrow, so it needn't be nearer the real one than the gap without."], "caution": "Some of these results are doubtful; see the notes after them.", "structure": {"cell": {"a": 4.182, "c": 16.697}, "sites": [["Bi", "2c", 0, 0, 0.3261], ["Sn", "2d", "1/3", "2/3", 0.1061], ["Se", "1a", 0, 0, 0], ["Se", "2d", "1/3", "2/3", 0.4173], ["Se", "2d", "1/3", "2/3", 0.7904]], "relaxed_in": "r²SCAN+rVV10", "starting_structure": "a calculated one, made by putting other elements into a structure from the Materials Project or the Crystallography Open Database and relaxing it with the learned potential PET-OMat"}, "values": {"has_imaginary_modes": false, "highest_frequency_cm-1": 176, "optical_frequencies_at_gamma_cm-1": [25, 25, 42, 42, 44, 49, 49, 62, 62, 74, 99, 99, 115, 117, 117, 124, 133, 133, 137, 137, 149, 165, 174, 176], "frequencies_at_zone_boundary_cm-1": {"A": [13, 13, 20, 22, 22, 35, 43, 43, 57, 57, 62, 62, 77, 93, 93, 114, 119, 119, 133, 133, 137, 137, 149, 158, 165, 174, 175], "L": [37, 43, 47, 47, 50, 57, 65, 66, 66, 68, 76, 76, 84, 94, 97, 104, 109, 110, 127, 129, 131, 135, 135, 140, 145, 157, 161], "M": [37, 44, 46, 46, 52, 58, 65, 66, 68, 70, 75, 76, 83, 88, 98, 104, 112, 114, 126, 127, 132, 132, 134, 143, 144, 158, 160]}, "dispersion_cm-1": {"(ζ, 0, 0)": {"ζ = 0": [0, 0, 0, 25, 25, 42, 43, 44, 49, 62, 62, 74, 99, 99, 114, 115, 117, 124, 129, 133, 137, 137, 149, 159, 165, 174, 176], "ζ = 1/4*": [36, 42, 43, 43, 54, 57, 60, 61, 71, 77, 85, 91, 100, 100, 107, 107, 116, 119, 119, 126, 127, 132, 141, 149, 154, 159, 167], "ζ = 1/2": [37, 44, 46, 46, 52, 58, 65, 66, 68, 70, 75, 76, 83, 88, 98, 104, 112, 114, 126, 127, 132, 132, 134, 143, 144, 158, 160]}, "(ζ, ζ, 0)": {"ζ = 0": [0, 0, 0, 25, 25, 42, 43, 44, 49, 62, 62, 74, 99, 99, 114, 115, 117, 124, 129, 133, 137, 137, 149, 159, 165, 174, 176], "ζ = 1/3*": [44, 47, 49, 49, 57, 57, 75, 76, 76, 93, 93, 100, 101, 106, 106, 109, 110, 110, 111, 115, 115, 124, 124, 124, 132, 147, 147], "ζ = 1/2": [37, 44, 46, 46, 52, 58, 65, 66, 68, 70, 75, 76, 83, 88, 98, 104, 112, 114, 126, 127, 132, 132, 134, 143, 144, 158, 160]}, "(0, 0, ζ)": {"ζ = 0": [0, 0, 0, 25, 25, 42, 42, 44, 49, 49, 62, 62, 74, 99, 99, 115, 117, 117, 133, 133, 137, 137, 148, 157, 165, 174, 176], "ζ = 1/4*": [9, 9, 12, 24, 24, 40, 43, 43, 53, 53, 62, 62, 75, 96, 96, 115, 118, 118, 133, 133, 137, 137, 149, 157, 165, 174, 176], "ζ = 1/2": [13, 13, 20, 22, 22, 35, 43, 43, 57, 57, 62, 62, 77, 93, 93, 114, 119, 119, 133, 133, 137, 137, 149, 158, 165, 174, 175]}}, "density_of_states": {"bin_width_cm-1": 10, "percent_of_modes": [0, 0, 1, 2, 11, 9, 8, 7, 5, 7, 9, 9, 12, 6, 6, 5, 3, 1]}, "mean_frequency_cm-1": 97, "mean_frequency_by_element_cm-1": {"Bi": 71, "Sn": 78, "Se": 114}, "debye_temperature_of_the_mean_frequency_K": 185, "widest_gap_cm-1": 0, "zero_point_energy_meV_per_atom": 18.0, "vibrational_free_energy_meV_per_atom": {"50 K": 16, "100 K": 9, "200 K": -22, "298 K": -65, "600 K": -240, "1000 K": -533}, "vibrational_entropy_J_per_K_mol_atoms": {"50 K": 8.7, "100 K": 21.1, "200 K": 36.8, "298 K": 46.5, "600 K": 63.7, "1000 K": 76.4}, "isochoric_heat_capacity_J_per_K_mol_atoms": {"50 K": 13.9, "100 K": 21.0, "200 K": 23.8, "298 K": 24.4, "600 K": 24.8, "1000 K": 24.9}, "isochoric_specific_heat_at_298_K_J_per_g_K": 0.209, "mean_on_site_force_constant_N_per_m": {"Bi": 81, "Sn": 48, "Se": 65}, "rms_displacement_along_one_axis_at_298_K_Å": {"Bi": 0.117, "Sn": 0.123, "Se": 0.107}, "rms_displacement_along_one_axis_at_0_K_Å": {"Bi": 0.038, "Sn": 0.045, "Se": 0.046}, "rms_displacement_by_axis_at_298_K_Å": {"Bi": {"c": 0.132, "perpendicular to c": 0.109}, "Sn": {"c": 0.136, "perpendicular to c": 0.116}, "Se": {"c": 0.118, "perpendicular to c": 0.1}}}, "ground_state": {"method": "r²SCAN+rVV10", "program": "dft", "energy_above_hull_meV_per_atom": 18, "magnetic_order": "none"}, "notes_on_the_results": {"notes": ["The optical frequencies at Γ are without the shift of the longitudinal modes, which takes none above the highest.", "The zone's boundary is listed only where a wave doubles the cell. The softest mode there has 43% of its kinetic energy on Bi, 31% on Sn and 26% on Se, and moves the atoms mostly perpendicular to c. Sn moves furthest.", "The spectrum has no gap wider than 6 cm⁻¹.", "The displacements are rough, since they rest on long waves that slide layers, chains or molecules past one another."]}, "run_times": {"this_property": ["r²SCAN+rVV10 single point (9 atoms, 288 k-points): 20 s on 4 vCPUs (AMD EPYC).", "r²SCAN+rVV10 single point, 36 runs: from 20 s (9 atoms, 288 k-points) to 63 s (18 atoms, 144 k-points) on 16 vCPUs (AMD EPYC), summing to 26 min.", "r²SCAN DFPT permittivity and Born charges with their ground state (9 atoms, 225 k-points, 2,304-point k-mesh for the density and further k-points of its own for the field's response): 83 s on 16 vCPUs (AMD EPYC).", "phonopy, phonon spectrum and thermal properties from given force constants (9 atoms): 3 s on 4 vCPUs (AMD EPYC).", "phonopy, phonon density of states from given force constants (9 atoms): 3 s on 4 vCPUs (AMD EPYC).", "phonopy, phonon dispersion from given force constants (9 atoms): 2 s on 4 vCPUs (AMD EPYC).", "Together these used 7.3 vCPU-hours."]}}